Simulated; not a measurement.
{"formula": "Ba2Pd5Sb", "space_group": "I4mm", "property": "orbital make-up of the electronic states", "method": {"name": "r²SCAN, with Löwdin's projections of the states", "program": "our DFT code", "known_error": "In our tests on 61 crystals, our DFT code and VASP agreed within 0.05 eV on a centre and 1 point on a share nine times in ten, but another choice of orbitals often changes a share by 10 to 60% of itself, and typically moves a centre by 0.1 eV, or by 0.3 for an early metal's d and 0.7 for a metal's p."}, "notes": ["Our DFT code projects the states on free atoms' orbitals, made orthogonal by Löwdin's method, and our own script averages over energy, so counts and shares are approximate.", "A shell's centre is the mean energy of the middle 80% of its filled states, over all its element's atoms, and its marks are the means around their 10% and 90% points. Its count includes its share of the bonds, so a formally empty shell has one too.", "Energies are from the Fermi level, and states are counted down to −12 eV, or −17 for Ba 5p, Sb 5s and Sb 5p. A shell may have gaps between its marks, so its centre is a mean and needn't be a level. Weight in a distant band can pull a mark far out, and the centre too.", "Densities of states are of both spins, and are converged to about 5%, except beside narrow peaks and in dips. Those at the Fermi level are averaged over about 0.1 eV, so beside a steep edge they take in its tail.", "The rest of the states lies in shells that aren't named, such as most elements' outer s, or in no orbital, as between the atoms. Most metals' empty p shells aren't projected on, so their neighbours' counts and shares take in part of that weight.", "The empty d shell of Ba is projected on for the shares, and not for the counts.", "The d shell of Ba is wide enough to take in part of the neighbours' states, so its weight at the Fermi level can be too high.", "These states are calculated without spin–orbit coupling, which would split Ba 5p and Sb 5p."], "values": {"filled_shells": {"Ba 5p": {"electrons_per_atom": 6.0, "centre_eV": -13.28, "lower_mark_eV": -13.5, "upper_mark_eV": -12.8}, "Pd 4d": {"electrons_per_atom": 9.5, "centre_eV": -2.38, "lower_mark_eV": -3.8, "upper_mark_eV": -1.2}, "Sb 5s": {"electrons_per_atom": 1.6, "centre_eV": -9.79, "lower_mark_eV": -10.0, "upper_mark_eV": -5.9}, "Sb 5p": {"electrons_per_atom": 3.7, "centre_eV": -3.0, "lower_mark_eV": -4.8, "upper_mark_eV": -0.3}}, "states_at_the_fermi_level_per_eV_per_atom": 0.48, "mean_states_per_eV_per_atom_in_ranges_from_the_fermi_level": {"−1.5 to 0 eV": 0.96, "−0.3 to 0 eV": 0.64, "0 to 0.3 eV": 0.36, "0 to 1.5 eV": 0.23}, "shares_at_the_fermi_level_percent": {"Pd 4d": 52, "Sb 5p": 22, "Ba 5d": 9, "the rest": 16}, "states_at_the_fermi_level_per_eV_per_atom_of_its_element": {"Ba 5d": 0.18, "Pd 4d": 0.4, "Sb 5s": 0.011, "Sb 5p": 0.85}}, "structure": {"cell": {"a": 6.297, "c": 10.054}, "sites": [["Ba", "4b", 0, 0.5, 0], ["Pd", "2a", 0, 0, 0.054], ["Pd", "8c", 0.2139, 0.2139, 0.2483], ["Sb", "2a", 0, 0, 0.7941]], "relaxed_in": "r²SCAN", "starting_structure": "a calculated one from the Alexandria database"}, "ground_state": {"method": "r²SCAN", "program": "our DFT code", "energy_above_hull_meV_per_atom": 76, "magnetic_order": "none"}, "notes_on_the_results": {"notes": ["Within 1.5 eV of the Fermi level the density of states, per eV and atom and averaged over about 0.1 eV, is highest (2.85) at the lower end of that range. Within 1.5 eV of the Fermi level it is lowest (0.006) at +0.55 eV."]}, "run_times": {"this_property": ["Our DFT code, r²SCAN single point with density of states, 2 runs (8 atoms, 7×7×7 k-mesh, 13×13×13 k-mesh for the density of states): 29 to 31 s each on 16 vCPUs (AMD EPYC).", "Of these, the runs added for the analysis of the shells (methods run: r²SCAN) used 7.7 vCPU-minutes.", "Of these, the runs added for the analysis of the Fermi level (methods run: r²SCAN) used 8.3 vCPU-minutes.", "A calculation may also rest on runs that weren't added for it."]}}